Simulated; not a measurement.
{"formula": "Pb2Ti3O8", "space_group": "C2/m", "property": "point defect", "of": {"defect": "Nb on Ti's site", "site": ["Ti", "4h", 0, 0.2591, 0.5]}, "method": {"name": "DD-RSH-CAM supercell at one k-point, with the atoms held where r²SCAN+rVV10 left them after a search in PBEsol, and corrected for its size", "program": "Our DFT code for the hybrid's energies, with VASP 6.6.1 for the search and the defect's orbitals, our DFT code for the band gap and the permittivities, and pydefect 0.10.1 for the correction", "known_error": "Seventeen donors' levels were 0.19 eV from measured ones on average, but the six deeper than 0.1 eV were 0.4 off and the worst 1.7. Those checks against measurement, and any on this hybrid's levels in the notes, took its energies from VASP, and weren't repeated with our DFT code's, which are used here."}, "notes": ["Charges from +1 to −1 were calculated, in a supercell of 65 atoms whose images lie 9.7 Å apart. There, at one mean-value k-point, away from Γ, VASP relaxed eleven defect structures with PBEsol, and then, with r²SCAN+rVV10, the best at each charge that the defect held. A relaxation stops, often at its first step in the second functional, once it is predicted to gain under 4 meV more in the first or 8 meV in the second, and that gain is counted. One that runs out of steps may have up to 50 meV left. The size correction (after Kumagai and Oba) uses a static permittivity of 27 to 83 by axis. Of two sites it is on the one that is lowest at a charge of +1, by 0.04 eV in PBEsol. Its other charges were started only there, and on another site its levels may differ.", "Only the nearest neighbours are listed, so longer bonds may be left out.", "The remaining notes are on the crystal's structure and ground state.", "The gap in r²SCAN+rVV10 is typically 20 to 30% too narrow, by our tests."], "caution": "Some of these results are doubtful; see the notes after them.", "structure": {"cell": {"a": 12.214, "b": 5.999, "c": 5.133, "beta": 109.71}, "sites": [["Pb", "4i", 0.2933, 0, 0.8368], ["Ti", "2a", 0, 0, 0], ["Ti", "4h", 0, 0.2591, 0.5], ["O", "4i", 0.0874, 0, 0.3974], ["O", "4i", 0.4022, 0, 0.5365], ["O", "8j", 0.0905, 0.2273, 0.8908]], "relaxed_in": "r²SCAN+rVV10", "starting_structure": "a calculated one, made by putting other elements into a structure from the Materials Project or the Crystallography Open Database and relaxing it with the learned potential PET-OMat"}, "values": {"host_band_gap_eV": 3.67, "stable_charges": [1, 0], "further_charges_may_be_stable": true, "transition_levels": [{"charges": "+1/0", "above_valence_band_eV": 2.89, "below_conduction_band_eV": 0.77}]}, "ground_state": {"method": "r²SCAN+rVV10", "program": "our DFT code", "energy_above_hull_meV_per_atom": 39, "magnetic_order": "none"}, "notes_on_the_results": {"notes": ["VASP then ran DD-RSH-CAM on four of the defect's structures and on the perfect cell, with the atoms held. Those are the states that were stable in r²SCAN or might become so, with any other spin that lay lowest in PBEsol but that neither of the two could hold, and the hybrid hasn't tested any other charge. The valence-band top is the perfect cell's highest level, moved by r²SCAN's step from its k-point to the true top, and the gap of 3.7 eV is DD-RSH-CAM's by our DFT code. These values leave out spin–orbit coupling, which narrows the ground state's gap by 0.06 eV. DD-RSH-CAM's share of exact exchange falls from 100% at short range to 18% at long range, which is the inverse of the crystal's electronic permittivity, and is half way between at 0.4 Å. Where a band edge is made of d levels whose shell isn't full, DD-RSH-CAM's gap can be far too wide: by 1 to 3 eV in the monoxides from MnO to NiO (Liu et al., 2020, J. Phys.: Condens. Matter 32, 015502). In our tests it is 0.7 eV too wide in TiO₂, whose shell is empty, and in LiCoO₂, whose cobalt has no moment, it is 6.5 eV where HSE06 gives 4.2. Our DFT code then ran each of VASP's DD-RSH-CAM supercells again, with its own PAW files, starting from VASP's spins, and sought no other spin. The hybrid's energies and forces, the potentials for its size corrections and the perfect cell's levels are all our DFT code's. VASP's runs give only the shapes and heights of the defect's orbitals, which decide whether a state counts, and the atoms' shares of the spin.", "As the Fermi level rises through the gap, the defect's charge goes from +1 to 0. (+1/0) lies 2.89 eV above the valence-band top and 0.77 eV below the conduction-band bottom. No negative state was found to be stable in the gap (though the crossing (0/−1) lies only 0.20 eV inside the conduction band).", "At a charge of +1, it has 6 O at 1.96 to 2.08 Å, where Ti had 6 O at 1.92 to 2.05 Å. At a charge of 0, with one unpaired electron and 89% of the atoms' spin on one Ti and one Nb, it has 6 O at 1.98 to 2.17 Å, where Ti had 6 O at 1.92 to 2.05 Å.", "At a charge of −1, DD-RSH-CAM leaves a force of 1.3 eV/Å, net of any in the perfect cell, on an atom of a localised state that misses being stable by 0.20 eV, so that state might gain up to some tenths of an eV by relaxing.", "Where Nb has a partly filled d or f shell, its levels are less sure, since its structures and spins come from semilocal functionals, and a hybrid too can misplace such a shell. At a charge of −1 the extra electrons spread widely from each of the search's usual starting structures that settled in PBEsol, whose conduction band lies too low. So four distorted starting structures were relaxed again at a k-point where that band lies 0.18 eV higher. None gave a settled structure with those electrons localised in the gap. A DX centre isn't ruled out."]}, "run_times": {"this_property": ["Our DFT code, r²SCAN DFPT permittivity and Born charges with their ground state (13 atoms, 84 k-points, further k-points of its own for the field's response): 13 s on 16 vCPUs (AMD EPYC).", "Our DFT code, RPA@r²SCAN dielectric matrix at one q-point with its ground state (13 atoms, 4 k-points, 738 empty bands, 150 eV screening cutoff): 10 s on 16 vCPUs (AMD EPYC).", "Our DFT code, DD-RSH-CAM single point (13 atoms, 60 k-points): 51 s on 16 vCPUs (AMD EPYC).", "Our DFT code, r²SCAN single point, 2 runs (13 atoms): 8 s (60 k-points) and 14 s (240 k-points) on 4 vCPUs (Intel Xeon 6975P-C).", "Our DFT code, r²SCAN single point with band energies, 3 runs (13 atoms): from 10 s (60 k-points, bands at 10 k-points) to 32 s (60 k-points, bands at 116 k-points) on 4 vCPUs, summing to 56 s.", "Our DFT code, HSE06 single point (13 atoms, 60 k-points): 39 s on 16 vCPUs (AMD EPYC).", "Our DFT code, r²SCAN DFPT Γ-point phonons, permittivity and Born charges with their ground state (13 atoms, 84 k-points, further k-points of its own for the field's response): 1.9 min on 4 vCPUs (Intel Xeon Platinum 8488C).", "pydefect, finite-size charge corrections, 23 runs: 2 to 4 s each on 4 vCPUs (AMD EPYC), summing to 59 s.", "Our DFT code, DD-RSH-CAM single point of a supercell, 5 runs (65 atoms, 1 k-point): from 2.1 min to 14 min (spin-polarised) on 4 vCPUs (Intel Xeon), summing to 34 min.", "Its runs, timed or not, include those on the perfect crystal, and the semilocal search for the defect's structures."]}}